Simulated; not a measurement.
{"formula": "Na2Ga2Te3Se", "space_group": "C2", "property": "relaxed structure and formation energy", "method": {"name": "r²SCAN+rVV10", "program": "dft"}, "notes": ["A learned potential took the relaxation's first steps, and DFT finished it. No distortion of lower symmetry was looked for, except any that an order of spins or orbitals brings, so the crystal may be unstable against one.", "The values with spin–orbit coupling rest on a further run, with no atom moved. All the others leave it out.", "The hull is built from a list of measured and predicted phases of these elements, in the same method. Most of those were relaxed by a learned potential and then loosely by DFT, which in a few left the potential's cell as it was.", "A label such as Te1 counts that element's sites, in the structure's order.", "Our list of phases has no other structure of this formula, so none was compared.", "The gap in r²SCAN+rVV10 is typically 20 to 30% too narrow, by our tests.", "With spin–orbit coupling a gap in r²SCAN+rVV10 is usually too narrow, so it needn't be nearer the real one than the gap without."], "structure": {"cell": {"a": 11.927, "b": 7.109, "c": 6.978, "beta": 123.35}, "sites": [["Na", "4c", 0.1032, 0, 0.8426], ["Ga", "4c", 0.1216, 0.4724, 0.3802], ["Te", "2a", 0, 0.6686, 0], ["Te", "4c", 0.2488, 0.7243, 0.7019], ["Se", "2b", 0, 0.2904, 0.5]], "relaxed_in": "r²SCAN+rVV10", "before_relaxation": {"source": "a calculated one from the Open Quantum Materials Database", "space_group": "C2", "cell": {"a": 12.706, "b": 6.996, "c": 6.854, "beta": 120.14}, "sites": [["Na", "4c", 0.113, 0, 0.8497], ["Ga", "4c", 0.1216, 0.4727, 0.3801], ["Te", "2a", 0, 0.6698, 0], ["Te", "4c", 0.249, 0.7234, 0.7013], ["Se", "2b", 0, 0.289, 0.5]]}}, "values": {"formation_energy_eV_per_atom": -0.761, "energy_above_hull_meV_per_atom": 20, "cohesive_energy_eV_per_atom": 3.08, "band_gap_eV": 2.07, "gap_is_direct": true, "least_direct_gap_eV": 2.07, "density_g_per_cm3": 4.35, "volume_Å3_per_atom": 30.89, "magnetic_order": "none", "formation_energy_with_spin_orbit_eV_per_atom": -0.756, "band_gap_with_spin_orbit_eV": 1.94, "least_direct_gap_with_spin_orbit_eV": 1.94, "dimensions_of_bonding": 3, "is_polar": true, "nearest_neighbours_Å": {"Ga–Se": 2.41, "Ga–Te": 2.61, "Na–Se": 2.87}, "neighbours": {"Na": "1 Se at 2.87 Å and 3 Te (1 at 3.10, 1 at 3.11 and 1 at 3.12 Å) [NaSeTe₃, with angles of 92 to 140°]", "Ga": "1 Se at 2.41 Å and 3 Te (2 at 2.61 and 1 at 2.62 Å) [GaSeTe₃ tetrahedron, angles 102 to 122°]", "Te1": "2 Ga at 2.62 Å (116° apart) and 2 Na at 3.12 Å", "Te2": "2 Ga at 2.61 Å (114° apart) and 2 Na at 3.10 and 3.11 Å", "Se": "2 Ga at 2.41 Å (115° apart) and 2 Na at 2.87 Å"}, "shortest_distances_of_other_pairs_Å": {"Na–Na": 4.0}, "lowest_mixture_of_other_formulas": [{"formula": "NaGaTe2", "space_group": "I4/mcm", "share_of_atoms": 0.5, "formation_energy_eV_per_atom": -0.706, "structure_is_from": "the Materials Project"}, {"formula": "Na4Ga2Se5", "space_group": "P2_1/c", "share_of_atoms": 0.275, "formation_energy_eV_per_atom": -1.1, "structure_is_by_analogy": true}, {"formula": "NaGa3Te5", "space_group": "R32", "share_of_atoms": 0.225, "formation_energy_eV_per_atom": -0.561, "structure_is_from": "the Materials Project"}], "energy_above_that_mixture_meV_per_atom": 20}, "notes_on_the_results": {"notes": ["Through its 3 Te and 1 Se, Na shares corners with 4 Na (Na–Se/Te–Na 82 to 96°) and 8 Ga. Through its 3 Te and 1 Se, Ga shares corners with 8 Na and 4 Ga (Ga–Se/Te–Ga 114 to 116°).", "The formation energy is relative to bcc Na, α-Ga, trigonal Te and trigonal Se.", "No moments survive from a start with parallel spins.", "The band gap is direct, at Γ."], "on_the_method": {"known_error": "On compounds with a large volume per atom in our tests, it missed measured formation enthalpies by 0.06 eV per atom and volumes by 1.7% on average. Its competing phases and elements may have used any of our builds. Put on one zero, their energies agreed within 0.13 meV per atom in nine of ten, but about one magnetic run in fifty ended in another state."}}, "run_times": {"relaxation_and_ground_state": ["The learned potential PET-MAD, first guess at the structure, which DFT may not use (8 atoms): 10 s on 4 vCPUs (Intel Xeon).", "r²SCAN+rVV10 single point, 3 runs (8 atoms): from 13 s (3×3×3 k-mesh) to 45 s (180 k-points) on 4 vCPUs (Intel Xeon), summing to 90 s.", "r²SCAN+rVV10 relaxation (8 atoms, 48 k-points, 6 steps): 16 s on 16 vCPUs (Intel Xeon).", "r²SCAN+rVV10 single point with band energies (8 atoms, 48 k-points, bands at 68 k-points): 15 s on 16 vCPUs (Intel Xeon).", "r²SCAN+rVV10 single point with band energies (8 atoms, 48 k-points, bands at 5 k-points): 20 s on 4 vCPUs (Intel Xeon).", "r²SCAN+rVV10+SOC single point with band energies, 2 runs (8 atoms, 3×3×3 k-mesh): 6 s (bands at 10 k-points) and 9 s (with a search for the band edges over many further k-points) on 16 vCPUs.", "Together these used 20 vCPU-minutes."]}}